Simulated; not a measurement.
{"property": "binding of a point defect to a dislocation", "host": "GaP", "host_structure": "zinc-blende", "dislocation": "30° Shockley partial", "burgers_vector": "1/6⟨112⟩, 2.23 Å long", "line": "⟨110⟩", "glide_plane": "{111}", "core": "P core", "form": "glide set, with its core atoms paired along the line", "defect": "Cr in place of Ga", "series": ["Substitutes for Ga, and its vacancy, at the 30° Shockley partial (P core) in GaP, by defect", "Cr in place of Ga at the dislocations of GaP, by dislocation"], "definition": "The defect's energy in the perfect crystal less that at its best place found at the core, each over the same cell without it, so that a positive value means attraction. The defect is defined by the atoms added and removed, and may take any shape. The main value has the Fermi level at the middle of each method's own gap, and on each side the charge that HSE06 makes stable there, among those found. The cores' own bands keep their filling.", "cell": "A periodic cell of 576 atoms, 15.4 Å long along the line, has two straight dislocations of opposite sign, joined by a ribbon of intrinsic stacking fault. Each lies 19 Å from the nearest other, and the cell was strained to cancel its mean stress, except along the line. The two cores are chemically unlike, and can carry opposite charges, which shifts each one's electrostatic potential. One dislocation takes the defect.", "method": "Plane-wave PAW DFT in our DFT code, at 0 K, with no vibrations or spin–orbit coupling. Every run has a cutoff of 330 eV (the middle of its fade, and below the program's default for many elements) and Gaussian smearing of 0.01 eV. r²SCAN relaxed the structures, at its own lattice. The values in HSE06 and a dielectric-dependent r²SCAN hybrid (10.7% exact exchange, which is 1/ε∞ in r²SCAN) are single points on those. Each supercell's energy follows our DFT code's search for lower electronic states, magnetic ones included. The reference is a perfect supercell of 576 atoms with the same length along the line. Forces are under 0.02 eV/Å, at the k-point (¼, ¼, ¼). Charged cells have Kumagai and Oba's correction, with r²SCAN's static permittivity (a mean of 11.4), and the two cells are aligned by the potential at the atoms farthest from the cores. A charge counts only where our own test finds its carriers bound to the defect, and not spread through the cell or along a core. A carrier that only a hybrid's own relaxation would trap is missed.", "search": "At the core the learned potential PET-OMat made 67 relaxations, from unlike sites and from random leaps. At each charge of the main search another learned potential relaxed 47 starts. DFT relaxed 17 structures: the lowest of those and some sites picked for their strain or bonding, and at other charges its own lowest and some with a bond opened. The perfect crystal was searched likewise, with 4 in DFT.", "known_errors": "This kind of calculation missed its small check against measurements. In Si, r²SCAN binds neutral O 44% and neutral B 90% more strongly than measured, and neutral Au 53% more weakly, though measurements average over sites. A weaker check of sites, mostly against images of nitride alloys, passed with 9 of 10: in eight cases in GaN, AlN and diamond (four from one experiment) r²SCAN puts the solute on the observed side of the core, as its size alone would, and in GaN it picks the dislocation that gathers more Al, but not the one that gathers more Mg. Binding energies in other hosts, and the charge levels, are unchecked. In 15 repeats, a cell with 1.8 times the atoms changed r²SCAN's binding by 0.025 eV (3%) on average, and by up to 0.08 eV (20%) for a charged dopant in GaAs. In 5, a longer line changed it by 0.016 eV (1%) on average. In 29 random cases, two searches from different seeds, one twice as wide and neither with exchanges of atoms, gave main values within 0.05 eV in 25. For a vacancy and an interstitial in SiC they differed by 0.6 and 0.7 eV (19 and 66%). In 6 cases the energy at some charge differed by over 0.1 eV, so the other charges and the levels are less sure. On 67 bindings in 14 semiconductors, r²SCAN in VASP differed by 0.024 eV (2%) on average, and at most by 0.18 eV (43%), for Cu in InP. That leaves out five in which VASP ended in another spin state, and those in which it gave no value. In 58 tests of r²SCAN, PBEsol and RPBE on small cells, these settings gave forces within 0.5% of those at 600 eV with the default cores.", "doubts": ["A charged defect's binding here includes the electrostatic potential of a charged line, which depends on the distance to the other core, and in a real crystal on its screening.", "Some of these results are doubtful; see the notes after them."], "charge": {"at_the_core": -1, "in_the_perfect_crystal": -1}, "binding_energy_eV": {"r²SCAN": 1.2, "HSE06": 1.27, "dielectric-dependent r²SCAN hybrid": 1.25}, "agreement": "All find attraction. They span 0.07 eV, or 6% of their mean size.", "by_charge": {"+1": {"r²SCAN at the core": "changes the other dislocation's bonds, probably by passing carriers to it", "r²SCAN in the perfect crystal": "4 P at 2.31–2.32 Å, 2.0 μB"}, "0": {"r²SCAN at the core": "4 P at 2.38–2.40 Å, 3.0 μB", "r²SCAN in the perfect crystal": "4 P at 2.35–2.36 Å, 3.0 μB", "binding_eV": {"r²SCAN": 0.69, "HSE06": 0.75}}, "−1": {"r²SCAN at the core": "4 P at 2.40–2.43 Å, 4.0 μB", "r²SCAN in the perfect crystal": "4 P at 2.37–2.38 Å, 4.0 μB", "binding_eV": {"r²SCAN": 1.2, "HSE06": 1.27}}, "−2": {"r²SCAN at the core": "5 P at 2.38–2.76 Å, 3.0 μB, but not stable while the clean core is neutral, so the core itself may hold these carriers", "r²SCAN in the perfect crystal": "4 P at 2.38 Å, 5.0 μB"}, "−3": {"r²SCAN at the core": "5 P at 2.40–2.83 Å, 4.0 μB, but not stable while the clean core is neutral, so the core itself may hold these carriers", "r²SCAN in the perfect crystal": "not calculated"}}, "charge_levels": {"about": "Transitions between the charges that count, in eV above the perfect crystal's valence edge, so with no shallow, hydrogen-like ones. HSE06 has only the charges that r²SCAN makes stable, or nearly so, in or near its gap, at the core or in the crystal. The core's are given only within the window in which the clean core stays neutral, as judged by the clean array's bands and by opening a bond to trap two carriers.", "r²SCAN": {"crystal's_gap": 1.85, "in_the_perfect_crystal": {"+1/0": 0.34, "0/−1": 0.94, "−1/−2": 1.6}, "window": [0.29, 1.0], "at_the_core": {"0/−1": 0.42}, "binding_eV_with_the_Fermi_level_at_the_window's_ends": [0.64, 1.2]}, "HSE06": {"crystal's_gap": 2.23, "in_the_perfect_crystal": {"+1/0": 0.27, "0/−1": 0.97, "−1/−2": 1.95}, "window": [0.36, 1.34], "at_the_core": {"0/−1": 0.45}, "binding_eV_with_the_Fermi_level_at_the_window's_ends": [0.75, 1.27]}}, "by_place": {"about": "r²SCAN's binding at each unlike place that it relaxed, with the charge 0 there and in the perfect crystal.", "columns": ["x from the core's middle (Å)", "y", "the clean site's volume (% over the crystal's)", "nearest atoms", "binding (eV)"], "rows": [[1.7, 0.1, 9.5, "4 P at 2.38–2.40 Å", 0.69], [-2.1, 0.1, 8.9, "4 P at 2.39–2.40 Å", 0.66], [2.0, 0.3, -0.3, "4 P at 2.33–2.38 Å", 0.41], [-0.2, -3.0, 0.5, "4 P at 2.32–2.38 Å", 0.41], [0.9, -6.3, -2.9, "4 P at 2.31–2.34 Å", 0.21], [-8.6, 9.6, 0.2, "4 P at 2.35–2.36 Å", 0.03, "between the dislocations"]]}, "structures_in_r²SCAN": {"about": "Of the main states. Atoms are given in Å from the guest, with z along the line, and at the core y normal to {111}. The crystal's nearest neighbours are 2.36 Å apart. A Löwdin charge depends on its basis, and suits only a comparison of the two places.", "clean_core": {"period_ang": 7.71, "in_7.71_ang_of_line": {"rings_of_3_4_5_or_7_atoms": {"5": 3}, "atoms_without_their_four_usual_neighbours": {"P bonded to 3 Ga and 1 P": 2}}, "shortest_and_longest_bonds_ang": {"Ga–P": [2.31, 2.46], "P–P": [2.26, 2.26]}, "least_and_greatest_bond_angle_deg": [90, 126]}, "at_the_core": {"ang_from_the_core's_middle": 1.7, "side": "level with its middle", "clean_site's_Voronoi_volume_percent_over_the_crystal's": 9.5, "clean_site's_neighbours": {"P": 4}, "electron's_potential_energy_at_the_clean_site_over_the_far_atoms'_eV": -0.38, "nearest_atoms": "4 P at 2.40–2.43 Å", "ang_off_its_site": 0.08, "host_atoms_that_moved_over_0.3_bonds": 0, "Lowdin_charge_e": 0.83, "moment_added_to_the_cell_muB": 4.0, "guest's_Hirshfeld_moment_muB": 3.56, "charge_correction_eV": 0.06, "atoms": ["Cr 0.00 0.00 0.00", "P 1.30 -0.89 1.81", "P 1.21 -0.67 -1.98", "P -0.25 2.32 -0.64", "P -1.94 -0.85 1.19", "Ga -1.35 3.10 1.25", "Ga 0.20 -0.01 3.67", "Ga -1.93 -3.12 0.42", "Ga 2.00 3.13 -0.47", "Ga 1.35 -3.03 -1.86", "Ga 3.43 0.01 1.72", "Ga 0.24 0.06 -4.00", "P -0.14 2.33 3.27", "Ga 3.41 0.06 -2.14", "Ga 1.41 -3.19 2.02", "P -1.93 -0.95 3.43", "Ga -4.02 0.07 0.73", "P -0.87 -3.79 -1.65"]}, "in_the_perfect_crystal": {"nearest_atoms": "4 P at 2.37–2.38 Å", "ang_off_its_site": 0.07, "host_atoms_that_moved_over_0.3_bonds": 0, "Lowdin_charge_e": 0.86, "moment_added_to_the_cell_muB": 4.0, "guest's_Hirshfeld_moment_muB": 3.41, "charge_correction_eV": 0.06, "atoms": ["Cr 0.00 0.00 0.00", "P 1.12 -0.79 -1.93", "P 0.05 2.38 -0.10", "P 1.20 -0.85 1.88", "P -2.23 -0.84 -0.10", "Ga -1.06 3.12 1.83", "Ga 0.06 -0.05 3.77", "Ga -3.30 -0.04 1.83", "Ga -2.22 -3.17 -0.06", "Ga 2.25 3.15 -0.06", "Ga 3.37 -0.04 1.90", "Ga -3.33 -0.04 -1.98", "Ga 1.14 -3.14 -1.97", "Ga 1.16 -3.17 1.90", "Ga 0.04 -0.03 -3.88", "Ga -1.08 3.15 -1.98", "Ga 3.34 -0.03 -1.97"]}}, "notes_on_the_results": {"doubts": ["Our DFT code warned of reoriented_spins in r²SCAN."]}, "run_times": ["r²SCAN relaxation of the host alone in the dipole's cell, with a search for lower electronic states, in our DFT code (576 atoms): 46 s on one H200.", "a search of a defect's sites and shapes, with the learned potential PET-OMat, 2 runs (576 atoms): 117 to 137 s each on 16 vCPUs (Intel Xeon).", "r²SCAN relaxation of the defect in the dipole's cell, with a search for lower electronic states, in our DFT code, 17 runs (576 atoms): 77 to 163 s each on one H100.", "relaxations with a learned potential, and not DFT, 9 runs (576 atoms): 4 to 8 s each on one shared H100.", "r²SCAN relaxation of the host after the guest has left, in the dipole's cell, with a search for lower electronic states, in our DFT code, 3 runs (576 atoms): 63 to 67 s each on one H100.", "r²SCAN relaxation of the host after the guest has left, in the dipole's cell, with a search for lower electronic states, in our DFT code (576 atoms): 1,552 s on 60 vCPUs (AMD EPYC).", "HSE06 single point of the defect in the dipole's cell, with a search for lower electronic states, in our DFT code, 4 runs (576 atoms): 254 to 431 s each on one H100.", "HSE06 single point of the host alone in the dipole's cell, with a search for lower electronic states, in our DFT code (576 atoms): 86 s on one H100.", "r²SCAN relaxation of carriers that the clean core traps, in the dipole's cell, with a search for lower electronic states, in our DFT code, 2 runs (576 atoms): 45 to 58 s each on one H200.", "HSE06 single point of carriers that the clean core traps, in the dipole's cell, with a search for lower electronic states, in our DFT code (576 atoms): 82 s on one H200.", "dielectric-dependent r²SCAN hybrid single point of the defect in the dipole's cell, with a search for lower electronic states, in our DFT code (576 atoms): 346 s on one H100.", "dielectric-dependent r²SCAN hybrid single point of the host alone in the dipole's cell, with a search for lower electronic states, in our DFT code (576 atoms): 116 s on one H200.", "r²SCAN relaxation of the host alone in the perfect supercell, with a search for lower electronic states, in our DFT code (576 atoms): 35 s on one H200.", "r²SCAN relaxation of the defect in the perfect supercell, with a search for lower electronic states, in our DFT code, 4 runs (576 atoms): 72 to 175 s each on one H100.", "HSE06 single point of the defect in the perfect supercell, with a search for lower electronic states, in our DFT code, 4 runs (576 atoms): 129 to 515 s each on one H100.", "HSE06 single point of the host alone in the perfect supercell, with a search for lower electronic states, in our DFT code (576 atoms): 79 s on one H200.", "dielectric-dependent r²SCAN hybrid single point of the defect in the perfect supercell, with a search for lower electronic states, in our DFT code (576 atoms): 439 s on one H100.", "dielectric-dependent r²SCAN hybrid single point of the host alone in the perfect supercell, with a search for lower electronic states, in our DFT code (576 atoms): 112 s on one H200."]}